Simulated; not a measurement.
{"formula": "Sr4AuGa", "space_group": "P4/mmm", "property": "relaxed structure and formation energy", "method": {"name": "r²SCAN+rVV10", "program": "dft", "known_error": "On layered crystals in our tests, it missed measured formation enthalpies by 0.08 eV per atom and volumes by 1.9% on average. Its competing phases and elements may have used any of our builds. Put on one zero, their energies agreed within 0.13 meV per atom in nine of ten, but about one magnetic run in fifty ended in another state."}, "notes": ["A learned potential took the relaxation's first steps, and DFT finished it. No distortion of lower symmetry was looked for, except any that an order of spins or orbitals brings, so the crystal may be unstable against one.", "The values with spin–orbit coupling rest on a further run, with no atom moved and the spins started along c. All the others leave it out.", "The hull is built from a list of measured and predicted phases of these elements, in the same method. Most of those were relaxed by a learned potential and then loosely by DFT, which in a few left the potential's cell as it was.", "In our tests the cohesive energies of 22 transition metals missed by 0.4 eV per atom on average, and a compound carries its elements' errors in proportion.", "The states at the Fermi level are averaged over about 0.1 eV.", "A label such as Sr1 counts that element's sites, in the structure's order.", "Our list of phases has no other structure of this formula, so none was compared."], "caution": "Some of these results are doubtful; see the notes after them.", "values": {"formation_energy_eV_per_atom": -0.412, "energy_above_hull_meV_per_atom": 43, "cohesive_energy_eV_per_atom": 2.85, "band_gap_eV": 0.0, "states_at_fermi_level_per_eV_per_atom": 0.59, "unenhanced_sommerfeld_coefficient_mJ_per_K2_per_mol_of_atoms": 1.39, "density_g_per_cm3": 4.74, "volume_Å3_per_atom": 36.07, "magnetic_order": "antiferromagnetic", "kind_of_order_is_decided_in_this_method": true, "net_moment_μB_per_formula_unit": 0.0, "formation_energy_with_spin_orbit_eV_per_atom": -0.413, "band_gap_with_spin_orbit_eV": 0.0, "states_at_fermi_level_with_spin_orbit_per_eV_per_atom": 0.62, "dimensions_of_bonding": 2, "is_polar": false, "nearest_neighbours_Å": {"Sr–Au": 3.28, "Sr–Ga": 3.32}, "neighbours": {"Sr1": "4 Ga at 3.32 Å and 5 Sr (1 at 3.76 and 4 at 3.88 Å)", "Sr2": "4 Au at 3.28 Å and 5 Sr (1 at 3.62 and 4 at 3.88 Å)", "Au": "8 Sr at 3.28 Å [cube]", "Ga": "8 Sr at 3.32 Å [cube]"}, "shortest_distances_of_other_pairs_Å": {"Au–Au": 3.88, "Ga–Ga": 3.88}, "lowest_mixture_of_other_formulas": [{"formula": "Sr5Au2", "space_group": "C2/c", "share_of_atoms": 0.583, "formation_energy_eV_per_atom": -0.485, "structure_is_by_analogy": true}, {"formula": "Sr8Ga7", "space_group": "P2_13", "share_of_atoms": 0.357, "formation_energy_eV_per_atom": -0.483, "structure_is_from": "the Materials Project"}, {"formula": "Sr", "share_of_atoms": 0.059}], "energy_above_that_mixture_meV_per_atom": 43}, "structure": {"cell": {"a": 3.877, "c": 14.4}, "sites": [["Sr", "2g", 0, 0, 0.3695], ["Sr", "2h", 0.5, 0.5, 0.1255], ["Au", "1a", 0, 0, 0], ["Ga", "1d", 0.5, 0.5, 0.5]], "relaxed_in": "r²SCAN+rVV10", "before_relaxation": {"source": "a calculated one from the Alexandria database", "space_group": "P4/mmm", "cell": {"a": 3.96, "c": 14.079}, "sites": [["Sr", "2g", 0, 0, 0.3693], ["Sr", "2h", 0.5, 0.5, 0.1295], ["Au", "1a", 0, 0, 0], ["Ga", "1d", 0.5, 0.5, 0.5]]}}, "notes_on_the_results": {"notes": ["The strongest bonds, judged by their lengths, form layers, and the shortest contact between those is Sr–Sr at 4.46 Å.", "The formation energy is relative to fcc Sr (ferromagnetic in r²SCAN+rVV10, unlike the real metal; the moments lower that metal by about 8 meV per Sr atom), fcc Au and α-Ga.", "Only some starts reach its moments, and DFT often gives such a metal moments that the real one lacks, so this one's may not be real.", "The Sr–Sr contact of 4.46 Å isn't counted as a bond, but is at most 5% longer than the bonds in Sr metal, so the crystal's bonding may well be three-dimensional after all."]}, "run_times": {"relaxation_and_ground_state": ["The learned potential PET-MAD, first guess at the structure, which DFT may not use (6 atoms): 11 s on 4 vCPUs (AMD EPYC).", "r²SCAN+rVV10 single point, 7 runs (6 atoms): from 12 s (243 k-points, light settings) to 53 s (200 k-points, spin-polarised, light settings) on 4 vCPUs (Intel Xeon), summing to 4.3 min.", "r²SCAN+rVV10 single point, 3 runs (12 atoms, spin-polarised, light settings): from 10 s (98 k-points) to 20 s (100 k-points) on 16 vCPUs (AMD EPYC), summing to 49 s.", "r²SCAN+rVV10 relaxation, 4 runs: from 11 s (6 atoms, 400 k-points, 5 steps) to 43 s (12 atoms, 200 k-points, spin-polarised, 4 steps) on 16 vCPUs, summing to 1.8 min.", "r²SCAN+rVV10 single point with band energies (12 atoms, 200 k-points, bands at 77 k-points, spin-polarised): 35 s on 16 vCPUs (AMD EPYC).", "r²SCAN+rVV10 single point with density of states (12 atoms, 64 k-points, 512-point k-mesh for the density of states, spin-polarised): 86 s on 16 vCPUs (Intel Xeon).", "r²SCAN+rVV10+SOC single point with density of states (12 atoms, 64 k-points, 512-point k-mesh for the density of states): 53 s on 16 vCPUs (AMD EPYC).", "Together these used 1.8 vCPU-hours."]}}